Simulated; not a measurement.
{"formula": "Ba2CoWO6", "space_group": "Fm-3m", "property": "altermagnetism and spin splitting", "method": {"name": "r²SCAN+U (U = 2.3 eV on Co and 3 eV on W)", "program": "dft", "known_error": "Its classing of a given order agreed with a second analysis for all 137 antiferromagnets in our tests, so it is as sure as the calculated order and structure."}, "notes": ["In the calculated order, spins are opposed in half of the Co–Co pairs at 5.75 Å and in all at 8.13 Å. The real crystal's pattern can be another.", "The values leave out spin–orbit coupling.", "The remaining notes are on the crystal's structure and ground state.", "In our tests on oxides, the gap in r²SCAN with a U missed measured ones by 0.5 eV on average, and was about as often too wide as too narrow.", "r²SCAN+U can choose the wrong magnetic order, or give one to a crystal that really has none."], "values": {"is_altermagnet": false, "largest_spin_moment_within_a_sphere_μB": 2.65}, "measured": ["Measured: ordered moment 2 μB (cubic double perovskite, rock-salt ordered, powder, for Co, 2 K, neutron diffraction)."], "structure": {"cell": {"a": 8.125}, "sites": [["Ba", "8c", 0.25, 0.25, 0.25], ["Co", "4a", 0, 0, 0], ["W", "4b", 0.5, 0.5, 0.5], ["O", "24e", 0.2627, 0, 0]], "relaxed_in": "r²SCAN+U (U = 2.3 eV on Co and 3 eV on W)", "starting_structure": "a measured one from the Crystallography Open Database"}, "ground_state": {"method": "r²SCAN+U", "program": "dft", "energy_above_hull_meV_per_atom": 0, "magnetic_order": "antiferromagnetic"}, "notes_on_the_results": {"notes": ["It isn't an altermagnet, since a translation takes one spin's atoms to the other's, which makes the two spins' bands the same at every k-point. None of the orders that were searched is one."]}}